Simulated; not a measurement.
{"formula": "KLiPdF5", "space_group": "C2/c", "property": "effective masses", "method": {"name": "r²SCAN without spin–orbit coupling or phonons, as the bare bands' conductivity masses, averaged over each edge's carriers at 300 K", "program": "The DFT code and BoltzTraP2 26.3.1"}, "notes": ["A carrier's mass is the harmonic mean over directions.", "The distance to the next band is the least at one k-point, among the states within 0.1 eV of the edge.", "The moments are held in their order, which a real crystal may have lost at 300 K. Another order, even of nearly the same energy, can halve or double a heavy mass.", "Values are capped at 50 mₑ. A heavier mass is only rough, and the interpolation's noise can make it far too light.", "Coordinates of k are in the reciprocal axes of the conventional cell.", "The remaining notes are on the crystal's structure and ground state.", "r²SCAN can choose the wrong magnetic order, or give one to a crystal that really has none."], "caution": "Some of these results are doubtful; see the notes after them.", "structure": {"cell": {"a": 7.264, "b": 9.061, "c": 8.096, "beta": 114.59}, "sites": [["K", "4e", 0, 0.0743, 0.25], ["Li", "4e", 0, 0.4551, 0.25], ["Pd", "4c", 0.25, 0.25, 0], ["F", "4e", 0, 0.7901, 0.25], ["F", "8f", 0.0679, 0.3181, 0.107], ["F", "8f", 0.2475, 0.4533, 0.91]], "relaxed_in": "r²SCAN", "starting_structure": "a calculated one from the Alexandria database"}, "values": {"electron_mass_mₑ": 9.1, "electron_masses_by_direction_mₑ": {"along b": 5.9, "at 11° from a": 7.0, "at 11° from the normal to the ab plane": "over 50"}, "electron_density_of_states_mass_mₑ": 9.4, "effective_density_of_conduction_states_at_300_K_per_cm3": 7.2e+20, "conduction_bottom_at": "zone-boundary point k = (0, 1, 0)", "distance_to_the_next_conduction_band_of_its_spin_eV": 0.25, "hole_mass_mₑ": 0.63, "hole_masses_by_direction_mₑ": {"along [101]": 0.21, "along b": 49, "at 7° from [10−1]": "over 50"}, "hole_density_of_states_mass_mₑ": 5.2, "effective_density_of_valence_states_at_300_K_per_cm3": 3e+20, "valence_top_at": "zone-boundary point k = (0.5, 0.5, 0)", "distance_to_the_next_valence_band_of_its_spin_eV": 1.31}, "ground_state": {"method": "r²SCAN", "program": "dft", "energy_above_hull_meV_per_atom": 35, "magnetic_order": "antiferromagnetic"}, "notes_on_the_results": {"notes": ["Electrons, whose edge lies at the zone-boundary point k = (0, 1, 0): 5.93 mₑ along b, 6.95 at 11° from a and 54 at 11° from the normal to the ab plane, with a harmonic mean of 9.06. Their density-of-states mass, with all bands and valleys, is 9.37 mₑ. At the edge's own wavevector, the next band of its spin lies 0.45 eV higher. Among the states within 0.1 eV of the edge, that vertical distance falls to about 0.25 eV.", "Holes, whose edge lies at the zone-boundary point k = (0.5, 0.5, 0): 0.21 mₑ along [101], 49.3 along b and 82 at 7° from [10−1], with a harmonic mean of 0.63. Their density-of-states mass, with all bands and valleys, is 5.23 mₑ. At the edge's own wavevector, the next band of its spin lies 1.46 eV lower. Among the states within 0.1 eV of the edge, that vertical distance falls to about 1.31 eV.", "The gap of these bands, 0.84 eV, is well under HSE06's, 2.55, so a light band's mass is probably too light.", "The remaining notes are on the crystal's structure and ground state.", "Without a U, the gap in r²SCAN of a compound with moments on an open d shell can be several times too narrow."], "on_the_method": {"known_error": "We have no test on magnets or on bands as narrow as its electrons', whose masses depend strongly on the functional, and whose real carriers often hop as small polarons."}}, "run_times": {"this_property": ["r²SCAN single point with band energies, 5 runs (16 atoms, 160 k-points, spin-polarised): from 20 s (bands at 123 k-points) to 1.9 min (bands at 320 k-points) on 16 vCPUs, summing to 6.5 min.", "BoltzTraP2, band interpolation and Boltzmann transport (16 atoms, 8 bands, 657 irreducible k-points): 10 s on 4 vCPUs (AMD EPYC).", "Together these used 1.7 vCPU-hours."]}}